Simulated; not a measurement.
{"formula": "Sr2Ni2ZrS5", "space_group": "C2/m", "property": "altermagnetism and spin splitting", "method": {"name": "r²SCAN", "program": "dft", "known_error": "Its classing of a given order agreed with a second analysis for all 137 antiferromagnets in our tests, so it is as sure as the calculated order and structure."}, "notes": ["The remaining notes are on the crystal's structure and ground state.", "Without a U, r²SCAN can turn an insulating sulfide or selenide with moments into a metal, as r²SCAN did GaV₄S₈ in our tests, though most such metals had no gap in HSE06 either.", "r²SCAN can give a metal moments that are too large, or that the real one lacks, and can choose the wrong order."], "caution": "The crystal's structure or ground state is in some doubt; see the notes after the results.", "structure": {"cell": {"a": 13.049, "b": 3.845, "c": 8.736, "beta": 114.27}, "sites": [["Sr", "4i", 0.1762, 0, 0.6956], ["Ni", "4i", 0.448, 0, 0.7198], ["Zr", "2a", 0, 0, 0], ["S", "2d", 0, 0.5, 0.5], ["S", "4i", 0.1497, 0, 0.3096], ["S", "4i", 0.3838, 0, 0.0623]], "relaxed_in": "r²SCAN", "starting_structure": "a calculated one, made by putting other elements into a structure from the Materials Project or the Crystallography Open Database and relaxing it with the learned potential PET-OMat"}, "values": {"is_altermagnet": false, "largest_spin_moment_within_a_sphere_μB": 0.73}, "ground_state": {"method": "r²SCAN", "program": "dft", "energy_above_hull_meV_per_atom": 48, "magnetic_order": "antiferromagnetic"}, "notes_on_the_results": {"notes": ["In the calculated order, spins are parallel out to 4.51 Å, and opposed in all of the Ni–Ni pairs at 4.57 Å and in all at 5.37 Å. The real crystal's pattern can be another.", "It isn't an altermagnet, since a translation takes one spin's atoms to the other's, which makes the two spins' bands the same at every k-point. None of the orders that were searched is one.", "The remaining notes are on the crystal's structure and ground state.", "Against the structure on which the magnetic orders were first compared, the lowest one's relaxation strains the crystal by up to 1.4% and shifts atoms by up to 0.04 Å."]}}